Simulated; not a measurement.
{"formula": "Rh2AuGe4", "space_group": "R-3m", "property": "plasma frequency and Fermi velocity", "method": {"name": "r²SCAN", "program": "The DFT code and BoltzTraP2 26.3.1", "known_error": "In our tests on 28 metals, its plasma frequencies missed the measured ones by 13% in the median and were mostly too high, most of all in the magnets Fe and FeSn, at 1.7 and 2.6 times the measured."}, "notes": ["BoltzTraP2 interpolated the bands from 198 irreducible k-points. The sums over the Fermi surface are at 300 K, without spin–orbit coupling. The plasma frequency is Drude's, unscreened. All electrons are taken to have one mean free path λ, which isn't calculated. Correlations that make electrons heavier are left out."], "structure": {"cell": {"a": 3.927, "c": 27.149}, "sites": [["Rh", "6c", 0, 0, 0.1003], ["Au", "3a", 0, 0, 0], ["Ge", "6c", 0, 0, 0.195], ["Ge", "6c", 0, 0, 0.3893]], "relaxed_in": "r²SCAN", "starting_structure": "a calculated one from the Open Quantum Materials Database"}, "values": {"plasma_frequency_eV": 5.79, "rms_fermi_velocity_1e5_m_per_s": 7.38, "resistivity_times_mean_free_path_1e-16_ohm_m2": 11.2, "lowest_plasma_frequency_eV": 4.76, "highest_plasma_frequency_eV": 6.24, "resistivity_times_mean_free_path_along_best_axis_1e-16_ohm_m2": 9.75, "resistivity_times_mean_free_path_along_worst_axis_1e-16_ohm_m2": 16.2}, "ground_state": {"method": "r²SCAN", "program": "dft", "energy_above_hull_meV_per_atom": 93, "magnetic_order": "none"}, "notes_on_the_results": {"notes": ["The plasma frequency is 6.24 eV in the ab plane and 4.76 along c, with a root mean square of 5.79. On their own k-mesh, these sums have 0.41 states per eV and atom at the Fermi level.", "The resistivity times λ is 9.75 × 10⁻¹⁶ Ω m² in the ab plane and 16.2 along c, with a harmonic mean of 11.2."]}, "run_times": {"this_property": ["r²SCAN single point with band energies, 2 runs (7 atoms, 432 k-points): 12 s (bands at 80 k-points) and 18 s (bands at 198 k-points) on 4 vCPUs (AMD EPYC).", "r²SCAN single point with band energies (7 atoms, 432 k-points, bands at 320 k-points): 9 s on 16 vCPUs (AMD EPYC).", "BoltzTraP2, band interpolation and Boltzmann transport, 2 runs (7 atoms, 6 bands): 13 s (80 irreducible k-points) and 13 s (198 irreducible k-points) on 4 vCPUs (AMD EPYC).", "Together these used 6.1 vCPU-minutes."]}}